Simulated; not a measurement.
{"molecule": "P(SiH3)2", "what": "The cross section and rate for the ionisation of bis(silyl)phosphorus by electrons, with its polarisability, in the gas", "formula": "H6PSi2", "ligands": {"SiH3": "silyl"}, "about": "Each species is calculated as one molecule in vacuum, in its lowest form found. Molecules are chosen to fill series, and some have never been made.", "series": ["The ions of M(SiH3)2, in the gas", "The ions of PX2, in the gas", "The ions of PH₂₋ₙ(SiH3)ₙ, in the gas", "The ions of P(SiH3)ₙ, in the gas"], "method": {"structure": "The lowest form found of the neutral, a doublet, from starts that the learned potential OrbMol-v2 proposed. It was relaxed in ωB97X-D3(BJ), in PySCF.", "cross_section": "The binary-encounter-Bethe (BEB) model of Kim and Rudd (Phys. Rev. A 50, 3954), a formula with no fitted constant, on the binding and kinetic energies of Hartree–Fock orbitals from PySCF 2.15.1. Those are in def2-TZVP. The level with the largest share (96%) of the orbital that ωB97X-D3(BJ)'s ion lacks is moved to ωB97M-V's vertical ionisation energy, as is any that lies above that, and the others keep Hartree–Fock's energies, which are often too deep. The rates depend strongly on those levels, so they're rougher than the peak. It's the total over all the ions that a collision gives, but leaves out excitation followed by autoionisation. Orbitals of like energies are listed together. Atoms beyond Ne have that basis uncontracted, and SBKJC core potentials, after Huo and Kim (Chem. Phys. Lett. 319, 576). Ionisation from those cores is left out.", "on_G₀W₀'s_levels": "The same sum, on ωB97X-D3(BJ)'s orbitals in that basis, with their binding energies from PySCF's G₀W₀ (density-fitted, by analytic continuation), and with no level moved. Each estimates a band of the photoelectron spectrum, without spin–orbit coupling, though beyond about 20 eV a real band often breaks up into satellites. Levels that DFT puts deeper than 40 eV only keep DFT's energies, and are marked so. A level's make-up is Löwdin's, in the free atoms' orbitals. Each spin has levels of its own, which only roughly stand for the ion's multiplets.", "dipole_and_polarisability": "ωB97M-V without its VV10 term, in PySCF, with all electrons in x2c-TZVPPall and diffuse functions. The polarisability is the electronic part alone, from the dipole in small static fields."}, "checks_against_measurements": ["On 13 measured peak cross sections of main-group molecules (etchants, CO2 and halides of Si, Ga, Ge and Sn), BEB on Hartree–Fock's levels is off by a mean of 1.54 Å² (20.6%), and it misses the limits that were set beforehand (20% in values, 50% in their differences, and 85% of those with the right sign). Its mean signed error is -9.8%, and its largest is 3.71 Å². Its differences between related molecules are 38% off, and 10 of the 11 that are clearly not zero have the right sign. On those 13, BEB on G₀W₀'s levels is off by 22.7%, and misses the limits too. On 7 more (alcohols, oxides of nitrogen and C2H2), which are too few to judge, the two are off by 12.5% and 20.6%, or 16.1% and 19.5% with a rough value for SiMe4.", "The rates, and the cross sections away from the peak, aren't checked.", "On 240 measured photoelectron bands up to 20 eV, of 50 small closed-shell molecules with no metal (matched in order), G₀W₀ is off by a mean of 0.24 eV (1.6%) and at most 1.0 eV, which passes the limit of 3% that was set beforehand. On 58 measured first bands of closed shells, many with heavy atoms, G₀W₀ is off by a mean of 0.15 eV (1.3%) and at most 0.5 eV, which passes the limit of 3% that was set beforehand. Radicals' aren't checked.", "On 16 measured polarisabilities (of hydrides, halides, three metallocenes and OsO4), ωB97M-V is off by a mean of 0.31 Å³ (3.6%), which passes the limit of 6% that was set beforehand, as do its trends. It had no case like this one, so this counts as unchecked."], "vertical_ionisation_energy_eV": {"ωB97M-V": 9.03, "PBE0-D3(BJ)": 9.19, "r²SCAN-D4": 9.25, "B2GP-PLYP-D3(BJ)": 9.15, "CCSD(T)": 9.15}, "Hartree–Fock_orbitals_[binding_eV,kinetic_eV,electrons]": [[10.1, 15.2, 2, "moved to the ionisation energy"], [10.5, 15.2, 1], [11.1, 16.0, 1], [11.4, 16.1, 1], [13.2, 15.0, 4], [13.8, 13.6, 2], [14.0, 13.3, 2], [17.5, 11.2, 1], [18.4, 10.7, 1], [19.5, 9.3, 2], [22.3, 7.4, 1], [23.7, 7.7, 1]], "BEB_cross_section_Å²": {"10 eV": 0.245, "12 eV": 0.98, "15 eV": 2.78, "20 eV": 6.01, "30 eV": 10.2, "50 eV": 12.6, "70 eV": 12.5, "100 eV": 11.5, "200 eV": 8.4, "500 eV": 4.61, "1000 eV": 2.72}, "its_peak": {"eV": 58, "Å²": 12.7}, "BEB_rate_coefficient_for_Maxwellian_electrons_m³_per_s": {"kT = 2 eV": {"value": 5.1e-16, "with_the_methods'_highest_and_lowest_ionisation_energies": [4.7e-16, 5.1e-16]}, "kT = 3 eV": {"value": 3.8e-15, "with_the_methods'_highest_and_lowest_ionisation_energies": [3.5e-15, 3.8e-15]}, "kT = 5 eV": {"value": 2.2e-14, "with_the_methods'_highest_and_lowest_ionisation_energies": [2.1e-14, 2.2e-14]}, "kT = 10 eV": {"value": 1e-13, "with_the_methods'_highest_and_lowest_ionisation_energies": [1e-13, 1e-13]}}, "on_G₀W₀'s_levels": {"G₀W₀_levels_[binding_eV,kinetic_eV,electrons,make-up]": [[9.4, 15.9, 1, "84% P 3p"], [9.9, 15.0, 1, "64% P 3p"], [10.3, 15.3, 1, "63% P 3p"], [10.8, 16.1, 1, "43% P 3p, 32% Si 3p"], [11.0, 16.2, 1, "43% P 3p, 31% Si 3p"], [12.6, 15.0, 4, "57% H 1s, 37% Si 3p"], [13.2, 13.4, 3, "50% H 1s, 42% Si 3p"], [13.3, 13.0, 1, "47% H 1s, 40% Si 3p"], [16.3, 11.1, 1, "32% H 1s, 30% P 3s"], [16.8, 10.8, 1, "36% H 1s, 23% P 3s"], [17.9, 9.3, 2, "50% Si 3s, 39% H 1s"], [19.9, 7.3, 1, "38% P 3s, 33% Si 3s"], [20.4, 7.5, 1, "49% P 3s, 26% Si 3s"]], "BEB_cross_section_Å²": {"10 eV": 0.0758, "12 eV": 0.828, "15 eV": 2.94, "20 eV": 6.49, "30 eV": 11.0, "50 eV": 13.4, "70 eV": 13.3, "100 eV": 12.1, "200 eV": 8.82, "500 eV": 4.82, "1000 eV": 2.84}, "its_peak": {"eV": 56, "Å²": 13.5}, "BEB_rate_coefficient_for_Maxwellian_electrons_m³_per_s": {"kT = 2 eV": 4.7e-16, "kT = 3 eV": 3.7e-15, "kT = 5 eV": 2.3e-14, "kT = 10 eV": 1.1e-13}, "agreement": "Its first level, at 9.41 eV, is 4% above ωB97M-V's vertical ionisation energy. Its peak is 6% above that on Hartree–Fock's levels, and its rate at kT = 3 eV is within 1% of theirs."}, "in_ωB97M-V": {"dipole_moment_D": 0.4, "mean_polarisability_Å³": 12.8}, "atoms_in_ωB97X-D3(BJ)_Å": "P 0.000 0.000 0.000; Si 1.757 0.087 -1.375; H 1.309 0.245 -2.780; H 2.581 -1.145 -1.264; H 2.594 1.252 -0.995; Si 1.257 -0.899 1.612; H 0.592 -0.754 2.929; H 1.442 -2.341 1.314; H 2.593 -0.251 1.669", "run_times": ["ωB97X-D3(BJ) relaxations of a neutral species, with its vibrations, and its single points in four functionals and with spin–orbit coupling, and its ions at that structure, its Hartree–Fock orbitals and its dipole in small fields, in PySCF (9 atoms): 829 s on 4 vCPUs (AMD EPYC).", "ωB97X-D3(BJ) single points of a neutral and its cation, with the neutral's Hartree–Fock orbitals and G0W0 levels, in PySCF (9 atoms): 50 s on 4 vCPUs (AMD EPYC)."]}